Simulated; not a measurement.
{"formula": "MgGeO3", "space_group": "Cmcm", "property": "surface energy and band edges", "of": {"face": "(0 1 1)", "termination": "O, with O at 0.13 Å and O at 0.67 Å beneath it as cut"}, "method": {"name": "r²SCAN on a slab, with HSE06 for the band edges that are marked so", "program": "dft", "known_error": "In our tests on ten faces, ionisation energies were on average 0.4 eV off in HSE06 and 0.8 in r²SCAN, and up to 1.1 and 1.7 too low (MgO), and seven faces' affinities 0.3 and 0.4 eV off on average, and up to 0.9 and 1.2; the surface energy is untested."}, "notes": ["The band edges are the crystal's own, and leave out the face's states in the gap.", "The cut breaks 18.4 Mg–O (2.27 to 2.38 Å) and 6.1 Ge–O (1.90 Å) bonds per nm², for the two new faces together.", "The slab is bare and stoichiometric. A learned potential (PET-OMat) chose its cut and starting positions, from which r²SCAN relaxed it, with its middle held. A reconstruction may have been missed.", "The remaining notes are on the crystal's structure and ground state.", "The gap in r²SCAN is typically 20 to 30% too narrow, by our tests."], "caution": "Some of these results are doubtful; see the notes after them.", "structure": {"cell": {"a": 2.809, "b": 9.342, "c": 6.931}, "sites": [["Mg", "4c", 0, 0.26, 0.25], ["Ge", "4a", 0, 0, 0], ["O", "4c", 0, 0.9169, 0.25], ["O", "8f", 0, 0.3691, 0.5599]], "relaxed_in": "r²SCAN", "starting_structure": "a calculated one from the Materials Project", "slab": {"atoms": 60, "thickness_A": 16.7, "surface_cell": {"a": 2.81, "b": 11.63, "gamma": 90.0}}}, "values": {"surface_energy_J_per_m2": 0.98, "ionisation_energy_eV": 8.67, "electron_affinity_eV": 4.99, "ionisation_energy_hse06_eV": 9.48, "electron_affinity_hse06_eV": 4.75, "gap_at_face_eV": 2.11, "filled_surface_states_above_valence_top_eV": 1.56, "tensile_surface_stress_averaged_over_directions_N_per_m": -2.4, "outer_atoms_move_out_from_slab_middle_A": {"O": -0.06}}, "ground_state": {"method": "r²SCAN", "program": "dft", "energy_above_hull_meV_per_atom": 140, "magnetic_order": "none"}, "notes_on_the_results": {"notes": ["The surface energy isn't converged with thickness: a thinner slab gives 1.22 J/m².", "The face's states suggest that broken Ge–O bonds are left dangling, and a face that rebonds can have a far lower energy and other band edges.", "The gap at the face isn't converged with thickness: a thinner slab's is at most 1.57 eV.", "The surface stress isn't converged with thickness: a thinner slab gives -1.7 N/m.", "The remaining notes are on the crystal's structure and ground state.", "The crystal lies 140 meV per atom above another structure of this formula, a measured one (COD 9000963) in space group C2/c."]}, "run_times": {"this_property": ["The learned potential PET-OMat, first guess at the structure, which DFT may not use (10 atoms): 11 s on 4 vCPUs (AMD EPYC).", "The learned potential PET-OMat, screening and relaxations of candidate slabs, 3 runs (at most 128 atoms): from 1.9 min (1 face) to 12 min (13 faces) on 16 vCPUs (AMD EPYC), summing to 16 min.", "r²SCAN single point, 11 runs (cell with vacuum): from 10 s (40 atoms, 10 k-points) to 46 s (100 atoms, 12 k-points) on 16 vCPUs (AMD EPYC), summing to 4.0 min.", "r²SCAN single point, 6 runs: from 11 s (10 atoms, 144 k-points) to 33 s (40 atoms, 9 k-points, cell with vacuum) on 4 vCPUs (AMD EPYC), summing to 1.9 min.", "r²SCAN relaxation in a fixed cell, 8 runs (cell with vacuum): from 19 s (40 atoms, 12 k-points, 6 steps) to 42 s (100 atoms, 6 k-points, 6 steps) on 16 vCPUs (AMD EPYC), summing to 3.9 min.", "r²SCAN single point with band energies, 4 runs (cell with vacuum): from 29 s (60 atoms, 16 k-points, bands at 34 k-points) to 93 s (100 atoms, 12 k-points, bands at 29 k-points) on 16 vCPUs (AMD EPYC), summing to 3.9 min.", "r²SCAN single point with band energies, 2 runs (10 atoms, bands at 1 k-point): 6 s (81 k-points) and 6 s (96 k-points) on 4 vCPUs (AMD EPYC).", "HSE06 single point with band energies (10 atoms, 81 k-points, bands at 4 k-points): 8 s on 16 vCPUs (AMD EPYC).", "HSE06 single point, 4 runs (cell with vacuum): from 45 s (40 atoms, 9 k-points) to 75 s (60 atoms, 6 k-points) on 16 vCPUs (AMD EPYC), summing to 3.9 min.", "Together these used 8.8 vCPU-hours.", "These runs were for 4 cuts of its faces together."]}}